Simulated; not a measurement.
{"series": "Loss of OH from Al(OH)ₙMe₃₋ₙ as a radical, in the gas", "what_changes": "the number of OH ligands, n", "about": "These values are gathered from the members' own records, and the series may have further members that aren't given here. A pair of members is compared in the methods that have both. The methods disagree on it if two put it in opposite orders, each by more than any stated margin, and it's otherwise too close to tell if one is within that margin. Signs are counted likewise. A percentage is null where the mean size is within the margin. Agreement between methods doesn't show that they're right.", "quantities": [{"quantity": "the reaction's enthalpy at 298 K, in kJ/mol", "methods_and_checks": ["Single points, in Gaussian bases, on PBE0-D3(BJ) structures, with shared vibrational and spin–orbit terms. CCSD(T) is in a triple-zeta basis, with MP2's correction to quadruple zeta. A member may never have been made. The check that follows covers only the members that are marked as within it. On 36 measured main-group bond enthalpies (nearly all to H, halogens or alkyls, and none of them to Ga or In), ωB97M-V is off by a mean of 10 kJ/mol (3.1%), and passes the marks that were set beforehand."], "members": [{"member": "AlMe2(OH)", "ωB97M-V": 552.9, "PBE0-D3(BJ)": 522.7, "r²SCAN-D4": 527.7, "ωB97M(2)": 550.2, "CCSD(T)": 549.0}, {"member": "AlMe(OH)2", "ωB97M-V": 545.3, "PBE0-D3(BJ)": 516.3, "r²SCAN-D4": 520.2, "ωB97M(2)": 542.0, "CCSD(T)": 543.2}, {"member": "Al(OH)3", "ωB97M-V": 542.5, "PBE0-D3(BJ)": 513.7, "r²SCAN-D4": 516.2, "ωB97M(2)": 536.5, "CCSD(T)": 540.9}], "agreement": {"margin": 4.0, "all methods": {"on_each_member's_sign": {"agree": 3, "disagree": 0}, "on_each_pair's_order": {"agree": 2, "disagree": 0, "too_close_to_tell": 1}}, "PBE0-D3(BJ) against ωB97M-V": {"on_each_member's_sign": {"agree": 3, "disagree": 0}, "on_each_pair's_order": {"agree": 2, "disagree": 0, "too_close_to_tell": 1}, "mean_difference": -29.3, "mean_absolute_difference_as_percent_of_the_mean_size": 5.4, "mean_absolute_difference_in_changes_between_members_as_percent_of_their_mean_size": 13.5}, "r²SCAN-D4 against ωB97M-V": {"on_each_member's_sign": {"agree": 3, "disagree": 0}, "on_each_pair's_order": {"agree": 2, "disagree": 0, "too_close_to_tell": 1}, "mean_difference": -25.5, "mean_absolute_difference_as_percent_of_the_mean_size": 4.7, "mean_absolute_difference_in_changes_between_members_as_percent_of_their_mean_size": 11.5}, "ωB97M(2) against ωB97M-V": {"on_each_member's_sign": {"agree": 3, "disagree": 0}, "on_each_pair's_order": {"agree": 2, "disagree": 0, "too_close_to_tell": 1}, "mean_difference": -4.0, "mean_absolute_difference_as_percent_of_the_mean_size": 0.7, "mean_absolute_difference_in_changes_between_members_as_percent_of_their_mean_size": 31.7}, "CCSD(T) against ωB97M-V": {"on_each_member's_sign": {"agree": 3, "disagree": 0}, "on_each_pair's_order": {"agree": 2, "disagree": 0, "too_close_to_tell": 1}, "mean_difference": -2.53, "mean_absolute_difference_as_percent_of_the_mean_size": 0.5, "mean_absolute_difference_in_changes_between_members_as_percent_of_their_mean_size": 22.1}}}, {"quantity": "the length of the bond that breaks, in Å", "methods_and_checks": ["Relaxed in PBE0-D3(BJ), in the DFT code. On 33 measured gas-phase bond lengths, PBE0-D3(BJ) is off by a mean of 0.009 Å (0.5%), and passes the marks that were set beforehand."], "members": [{"member": "AlMe2(OH)", "PBE0-D3(BJ)": 1.705}, {"member": "AlMe(OH)2", "PBE0-D3(BJ)": 1.699}, {"member": "Al(OH)3", "PBE0-D3(BJ)": 1.688}]}]}